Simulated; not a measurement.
{"subject": "Diffusion of one Co adatom on Pt(111) with a quarter monolayer of S", "series": ["Adatoms on Pt(111) with a quarter monolayer of S, in which the adatom changes", "Co adatoms on Pt(111), with a quarter monolayer of an adsorbate, in which the adsorbate changes"], "substrate": "The cell has Pt₆₄S₄ and one adatom, in 11.10 × 11.10 Å at 60°, and is 23.9 Å high. It was cut from the fcc crystal (a = 3.926 Å in r²SCAN+rVV10), with close-packed rows along x, and its lowest 32 atoms are held. The added element's arrangement is a chosen model, p(2×2) and begun in the fcc hollows, and wasn't compared with others, such as mixed, clustered or misfitted ones. The clean slab was relaxed in each semilocal method, also from one random shake, which found nothing lower by over 0.02 eV. No other reconstruction was tried, whatever the real face does.", "method": {"r²SCAN+rVV10": "Plane-wave PAW in the DFT code, with a cutoff of 570 eV (the middle of a smooth one), 3 × 3 k-points centred on Γ, Gaussian smearing of 0.15 eV extrapolated to zero, and a dipole correction. Spin is collinear, with a free moment. Each site and saddle is converged to 0.03 eV/Å on DFT's own forces, and each saddle's DFT curvature along its path is negative or nearly zero, unless a doubt says otherwise. Forces had an SCF tolerance of 1e-6 eV an atom, which is looser than the default. Each energy had the default, and the program's search for lower electronic states.", "PBEsol": "Converged in the same way at its own lattice constant (-0.2%), with a cutoff of 420 eV. r²SCAN+rVV10's points didn't give its barriers, so it had a search of its own, from those paths.", "RPBE": "Converged in the same way at its own lattice constant (+1.7%), with a cutoff of 420 eV. r²SCAN+rVV10's points didn't give its barriers, so it had a search of its own, from those paths.", "search": "The learned potential PET-OMat-S v1.0.0, corrected to this case's 18 r²SCAN+rVV10 points, proposed the structures. From 11 unlike places it found 4 sites and traced 6 paths between sites. Exchange with the surface's atoms isn't covered. Every energy here is DFT's, but which sites a saddle joins, and the stability of each point in other directions, rest on that corrected potential.", "left_out": "The energies have no zero-point or thermal part, and no spin–orbit coupling. The cell is neutral, and the surface has no defects but those named."}, "known_errors": ["No measurement on a strained, capped, alloyed or partly covered metal was compared. Against 87 measured barriers on flat faces, mostly of metals, r²SCAN+rVV10's median error is 26% (0.08 eV), more often too high than too low, which misses our mark of 20%. Between cases that share an adatom or a substrate and differ by over 0.1 eV, it has the right order in 169 of 186 pairs, with a mean error of 47% of the mean difference. The measurements have errors too, and those of different laboratories sometimes differ severalfold. On the 67 that all three have, the median errors are 25% in r²SCAN+rVV10, 26% in PBEsol and 19% in RPBE.", "Against 26 measured adsorption energies of metal atoms, nearly all on metals, r²SCAN+rVV10's median error is 26% (0.53 eV; always guessing the measured median gives 15%), and it binds too strongly in 21. That misses our mark of 10%.", "A harder search from other starts, begun on another potential, was made for 24 random cases of this sort. It changed none of 31 barriers by over 0.03 eV, and 2 more had a value in only one of the searches. Rearranged structures are only met by chance, and it met one over 0.1 eV below the usual search's lowest in 1 of those cases. In one its lowest site was 1.6 eV (20%) higher.", "In 15 random cases on flat metals, two more layers with a finer k-mesh and more vacuum changed barriers by a mean of 0.01 eV (2% of their mean size) and at most 0.03 eV, and adsorption energies by a mean of 0.04 eV (1% or less of their mean size) and at most 0.14 eV. In 1 case the larger cell gave no barrier. In one more the two cells' lowest sites were unlike structures, 2.8 eV apart.", "In 11 random cases on flat metals, a wider cell changed barriers by a mean of 0.01 eV (3% of their mean size) and at most 0.07 eV, and adsorption energies by a mean of 0.04 eV (1% of their mean size) and at most 0.11 eV. In one more the two cells' lowest sites were unlike structures, 1.1 eV apart."], "meanings": "An adsorption energy is from the clean slab and the free atom, and is negative where the atom binds. A barrier for hopping is the highest saddle on the lowest route that was found from the adatom's lowest site to a copy of it, less that site's energy. A structure counts as rearranged, and not as a site, if an atom of the slab has left its place, or if the adatom lies over 2 Å below where it would touch the slab from above (by covalent radii). The capping S isn't counted in that height, so a site may lie between the caps or under them. At a site the S may have moved to the next hollow, but not off the slab.", "doubts": ["Some of these results are doubtful; see the notes after them."], "energies_eV": {"barrier for hopping, in the easiest direction": {"r²SCAN+rVV10": 0.37, "PBEsol": 0.603, "RPBE": 0.429}, "adsorption energy": {"r²SCAN+rVV10": -3.496, "PBEsol": -4.025, "RPBE": -2.792}}, "agreement_between_methods": ["The barrier for hopping spans 0.233 eV among these 3 methods, or 50% of their mean size.", "The adsorption energy spans 1.233 eV among these 3 methods, or 36% of their mean size.", "They agree on the sign of each energy that more than one of them gives."], "rates_per_second": {"about": "At 25, 100, 250 and 400 °C, for crossing one copy of that saddle from the site that its barrier counts from, by transition-state theory with no tunnelling or recrossing. Every method takes r²SCAN+rVV10's prefactors, which treat the adatom alone, on a held slab, as a quantum harmonic oscillator. The prefactors haven't been checked against measurements, and an error of 0.1 eV in a barrier changes a rate 49-fold at 25 °C and 5.6-fold at 400 °C.", "hopping, in the easiest direction": {"prefactor": "3.5e12, 3.5e12, 3.5e12, 3.5e12 (from vibrations of 3.3, 4.8 and 6.2 THz at the site, and 4.1 and 6.9 THz across the saddle)", "r²SCAN+rVV10": "1.9e6, 3.5e7, 9.4e8, 5.9e9", "PBEsol": "2.2e2, 2.5e4, 5.4e6, 1.1e8", "RPBE": "2.0e5, 5.6e6, 2.6e8, 2.1e9", "fastest_over_slowest": "8.7e3, 1.4e3, 1.8e2, 56"}}, "routes_in_r²SCAN+rVV10": {"barrier for hopping, in the easiest direction": "Routes of this height span the whole plane. On the corrected potential one of them has 6 moves, of 0.9, 0.9, 0.6, 0.8, 0.9 and 2.7 Å, and advances by (-2.8, -4.8) Å."}, "sites_and_saddles_in_r²SCAN+rVV10": {"lowest site": {"place": "0.3 Å from a bridge", "nearest_neighbours_A": "1 S at 2.27, 1 Pt at 2.46, 1 Pt at 2.47, 1 Pt at 2.64", "height_over_the_clean_slab's_outermost_atom_A": 0.28, "most_displaced_atom_of_the_slab": "Pt, by 0.20 Å", "adatom's_Bader_charge_e": 0.67, "adatom's_Hirshfeld_moment_muB": 2.18, "cell's_moment_muB": 3.61, "change_in_the_work_function_eV": -0.42, "atoms_around_the_adatom_A": "Co 0.00 0.00 0.00; S 2.26 -0.17 -0.16; Pt -0.44 1.43 -1.95; Pt 1.00 -1.15 -1.95; Pt -1.73 -1.06 -1.68; Pt 2.34 1.43 -1.80; S -3.26 -0.22 -0.24; Pt -0.43 -3.41 -1.80; Pt -3.22 1.42 -1.79"}, "saddle of the hop": {"energy_over_the_lowest_site_eV": 0.37, "place": "0.6 Å from a bridge", "nearest_neighbours_A": "1 Pt at 2.37, 1 S at 2.39, 1 Pt at 2.59, 1 Pt at 2.75", "height_over_the_clean_slab's_outermost_atom_A": 0.36, "most_displaced_atom_of_the_slab": "Pt, by 0.33 Å", "adatom's_Bader_charge_e": 0.69, "adatom's_Hirshfeld_moment_muB": 2.23, "cell's_moment_muB": 5.0, "change_in_the_work_function_eV": -0.5, "adatom's_rough_share_of_the_motion_along_the_path": 0.92, "atoms_around_the_adatom_A": "Co 0.00 0.00 0.00; Pt 0.89 0.24 -2.18; S 2.15 1.02 -0.24; Pt -1.88 0.22 -1.77; Pt -0.52 -2.06 -1.74; Pt -0.56 2.63 -2.03; S -3.41 1.06 -0.33; Pt 2.22 -2.19 -2.05; S -0.56 -3.82 -0.33; Pt 2.20 2.69 -1.85; Pt 3.63 0.19 -1.84"}, "other site 1": {"energy_over_the_lowest_site_eV": 0.019, "nearest_neighbours_A": "1 S at 2.19, 1 Pt at 2.42, 1 Pt at 2.47, 1 Pt at 2.64", "height_over_the_clean_slab's_outermost_atom_A": 0.27, "most_displaced_atom_of_the_slab": "S, by 0.82 Å", "adatom's_Bader_charge_e": 0.69, "adatom's_Hirshfeld_moment_muB": 2.29, "cell's_moment_muB": 5.06, "change_in_the_work_function_eV": -0.31, "atoms_around_the_adatom_A": "Co 0.00 0.00 0.00; S -2.18 -0.15 0.09; Pt -0.20 -1.41 -1.96; Pt 1.20 1.06 -1.89; Pt -1.60 1.14 -1.76; Pt 2.51 -1.36 -1.76; Pt -2.95 -1.34 -1.72; Pt -0.23 3.46 -1.79; S 4.00 -0.54 -0.26; Pt -0.18 0.27 -4.16"}}, "in_the_other_searches": {"PBEsol": {"lowest site": {"nearest_neighbours_A": "1 S at 2.11, 1 S at 2.34, 1 Pt at 2.40, 1 Pt at 2.48, 1 Pt at 2.65", "size_of_the_adatom's_moment_muB": 1.51}, "saddle of the easiest hop": {"place": "0.7 Å from the site atop an atom", "nearest_neighbours_A": "1 S at 2.23, 1 Pt at 2.36, 2 Pt at 2.63", "size_of_the_adatom's_moment_muB": 1.92}}, "RPBE": {"lowest site": {"nearest_neighbours_A": "1 S at 2.15, 1 Pt at 2.44, 1 Pt at 2.49, 1 Pt at 2.70", "size_of_the_adatom's_moment_muB": 2.03}, "saddle of the easiest hop": {"place": "0.7 Å from a bridge", "nearest_neighbours_A": "1 S at 2.32, 1 Pt at 2.41, 1 Pt at 2.63, 1 Pt at 2.80", "size_of_the_adatom's_moment_muB": 2.1}}}, "clean_surface": {"work_function_eV": {"r²SCAN+rVV10": 5.18, "PBEsol": 5.07, "RPBE": 4.98}}, "free_atom": {"moment_muB": {"r²SCAN+rVV10": 3.0, "PBEsol": 3.0, "RPBE": 3.0}}, "notes_on_the_results": {"doubts": ["For the clean slab, the program warned in r²SCAN+rVV10 that it couldn't rule out a lower magnetic state."]}, "run_times": ["r²SCAN+rVV10 relaxation of a bulk metal in the DFT code (1 atoms): 10 s on 8 vCPUs (AMD EPYC).", "r²SCAN+rVV10 relaxation of a clean slab (68 atoms): 1,325 s on 16 vCPUs (AMD EPYC).", "search for sites and paths on the learned potential PET-OMat-S v1.0.0 (69 atoms): 168 s on 8 vCPUs (AMD EPYC).", "r²SCAN+rVV10 single points that steer the search in the DFT code, 6 runs (69 atoms): 21 to 44 s each on one H100.", "search for sites and paths on the learned potential PET-OMat-S v1.0.0, corrected to the DFT points so far, 11 runs (69 atoms): 83 to 839 s each on 8 vCPUs (AMD EPYC, Intel Xeon).", "r²SCAN+rVV10 points that settle a minimum, and its search for lower states, in the DFT code, 3 runs (69 atoms): 64 to 104 s each on one H100.", "r²SCAN+rVV10 points that settle a saddle, and its search for lower states, in the DFT code (69 atoms): 84 s on one H100.", "r²SCAN+rVV10 single point of a clean slab, with the search for lower states, in the DFT code (68 atoms): 2,494 s on 16 vCPUs (AMD EPYC 9755).", "r²SCAN+rVV10 states of a free atom in the DFT code (1 atoms): 275 s on 8 vCPUs (AMD EPYC).", "r²SCAN+rVV10 single points for the adatom's vibrations in the DFT code, 2 runs (69 atoms): 68 to 70 s each on one H100.", "PBEsol relaxation of a bulk metal in the DFT code (1 atoms): 7 s on 8 vCPUs (AMD EPYC).", "PBEsol relaxation of a clean slab, 2 runs (68 atoms): 37 to 394 s each on 16 vCPUs (AMD EPYC 9755, Intel Xeon).", "PBEsol single point of a clean slab, with the search for lower states, in the DFT code (68 atoms): 410 s on 16 vCPUs (Intel Xeon 6975P-C).", "PBEsol states of a free atom in the DFT code (1 atoms): 26 s on 8 vCPUs (AMD EPYC).", "PBEsol points that settle a minimum, and its search for lower states, in the DFT code, 4 runs (69 atoms): 33 to 46 s each on one H100.", "PBEsol points that settle a saddle, and its search for lower states, in the DFT code, 2 runs (69 atoms): 41 to 54 s each on one H100.", "PBEsol single points that steer the search in the DFT code, 5 runs (69 atoms): 11 to 19 s each on one H100.", "RPBE relaxation of a bulk metal in the DFT code (1 atoms): 8 s on 8 vCPUs (AMD EPYC).", "RPBE relaxation of a clean slab, 2 runs (68 atoms): 51 to 275 s each on 16 vCPUs (AMD EPYC, AMD EPYC 9755).", "RPBE single point of a clean slab, with the search for lower states, in the DFT code (68 atoms): 532 s on 16 vCPUs (AMD EPYC 9755).", "RPBE states of a free atom in the DFT code (1 atoms): 30 s on 8 vCPUs (AMD EPYC).", "RPBE points that settle a minimum, and its search for lower states, in the DFT code, 3 runs (69 atoms): 46 to 58 s each on one H100.", "RPBE points that settle a saddle, and its search for lower states, in the DFT code, 2 runs (69 atoms): 49 to 57 s each on one H100.", "RPBE single points that steer the search in the DFT code, 3 runs (69 atoms): 13 to 19 s each on one H100."]}